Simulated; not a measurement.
{"formula": "ScZnGe", "space_group": "Pnma", "property": "optical response and colour of a metal", "method": {"name": "r²SCAN", "program": "dft", "known_error": "In our tests on 21 metals, its reflectance near 633 nm missed the measured one by 4 percentage points in the median, but by 19 to 28 in copper, TiN and AuAl₂, and in an earlier test by 38 in VN."}, "notes": ["The spectrum is that of independent particles, without local fields or spin–orbit coupling. The free electrons' damping isn't calculated, but taken as 0.1 eV. The transitions between bands are smeared by 0.1 eV, and their lifetimes, which would smooth peaks and dips, are left out.", "A reflectance is a flat surface's at normal incidence, and the colour is that of its mirror reflection in daylight. They and ε are means over polarisations. The film is free-standing and has that mean ε, and the sunlight is AM1.5G. The sphere is far smaller than the wavelength, and a value for a range is a mean over photon energy. The dip is the lowest clear local minimum from 390 to 750 nm, and its place is only rough.", "The lowest plasmon is taken as the first energy at which ε₁ rises through zero with an ε₂ under 2, or under 5 if that zero is sharp. The strongest peak of energy loss can lie far higher. Over 8 eV ε₁ often grazes zero, so the plasmon can be many eV wide, and another zero could have counted. Its energy hasn't been tested against measurement."], "caution": "The crystal's structure or ground state is in some doubt; see the notes after the results.", "values": {"unscreened_plasma_energy_of_free_electrons_eV": 3.2, "least_unscreened_plasma_energy_over_polarisations_eV": 3.0, "polarisation_of_plasmon_and_onset": "along b", "lowest_plasmon_eV": 15.49, "interband_onset_eV": null, "reflectance_percent": {"450 nm": 47, "550 nm": 49, "633 nm": 51, "650 nm": 52}, "permittivity_at_633_nm": {"ε1": 3.5, "ε2": 20}, "dip_in_reflectance": {"wavelength_nm": 440, "reflectance_percent": 47}, "interband_ε2": {"0.5 eV": 44, "0.75 eV": 32, "1 eV": 20, "1.25 eV": 21, "1.5 eV": 26, "2 eV": 19, "3 eV": 18, "5 eV": 12}, "colour_CIELAB": {"L*": 76, "a*": 0, "b*": 1, "C*": 1}, "sunlight_absorbed_by_an_opaque_piece_percent": 47, "daylight_through_a_10_nm_film_percent": 24, "width_of_hyperbolic_range_eV": 0.0, "absorption_of_a_small_sphere_in_water_um2_per_um3": {"400 to 700 nm": 12, "700 to 1350 nm": 4.8}, "mean_interband_ε2_from_800_to_2500_nm": 26}, "structure": {"cell": {"a": 6.593, "b": 4.001, "c": 7.866}, "sites": [["Sc", "4c", 0.0166, 0.25, 0.1849], ["Zn", "4c", 0.1645, 0.25, 0.5773], ["Ge", "4c", 0.2702, 0.25, 0.8938]], "relaxed_in": "r²SCAN", "starting_structure": "a calculated one from the Alexandria database"}, "ground_state": {"method": "r²SCAN", "program": "dft", "energy_above_hull_meV_per_atom": 20, "magnetic_order": "none"}, "notes_on_the_results": {"notes": ["The free electrons' plasma energy is 3.20 eV (3.1 along a, 3.5 along b and 3.0 along c). The plasmon is given for light polarised along b, where the crystal conducts best. That polarisation's ε₁ first rises through zero at 0.89 eV, but with an ε₂ of 18 that is too damped to count as a plasmon. The lowest zero that is sharp, or has little loss, is the plasmon at 15.49 eV.", "Up to 8 eV, the mean ε₂ of the transitions between bands has a local peak of 27 at 1.6 eV. For light polarised along b, the ε₂ of the transitions between bands is already over 1 at 0.3 eV, the lowest energy that is looked at, so no onset is given. A clear window, in which it stays under 1 just above the plasmon, is looked for only where the plasmon lies under 5 eV.", "At 633 nm, depending on the polarisation, it reflects 52% along a, 46% along b and 55% along c, a contrast of 9 points.", "The absorption of a small sphere of it in water has no strong, clear peak between 0.5 and 5 eV, but rises to 46 μm² per μm³ by 5 eV. The sphere's plasmon needs ε₁ near −3.5 and a small ε₂.", "From 2.43 eV to 3.21 eV, ε₁ is negative for one polarisation and positive for another, and that is the widest of several such stretches. But to count as hyperbolic it has to be larger in size than ε₂ in both, and no such range is 0.05 eV wide. Within that stretch it comes nearest at 3.08 eV, where ε is 4.9 + 18i along a, 3.4 + 18i along b and −1.7 + 15i along c.", "The remaining notes are on the crystal's structure and ground state.", "The crystal lies 20 meV per atom above another structure of this formula, one built by analogy with a form of YZnGe, in space group P6_3/mmc."]}, "run_times": {"this_property": ["r²SCAN single point with independent-particle optics (12 atoms, 280 k-points, 140-point k-mesh for the optics, 158 bands, k·p interpolation between the k-points): 2.7 min on 4 vCPUs (Intel Xeon)."]}}